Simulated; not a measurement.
{"formula": "TaRhIrPt", "space_group": "Pmmm", "property": "optical response and colour of a metal", "method": {"name": "r²SCAN", "program": "dft", "known_error": "In our tests on 21 metals, its reflectance near 633 nm missed the measured one by 4 percentage points in the median, but by 19 to 28 in copper, TiN and AuAl₂, and in an earlier test by 38 in VN."}, "notes": ["The spectrum is that of independent particles, without local fields or spin–orbit coupling. The free electrons' damping isn't calculated, but taken as 0.1 eV. The transitions between bands are smeared by 0.1 eV, and their lifetimes, which would smooth peaks and dips, are left out.", "A reflectance is a flat surface's at normal incidence, and the colour is that of its mirror reflection in daylight. They and ε are means over polarisations. The film is free-standing and has that mean ε, and the sunlight is AM1.5G. The sphere is far smaller than the wavelength, and a value for a range is a mean over photon energy. The dip is the lowest clear local minimum from 390 to 750 nm, and its place is only rough.", "The lowest plasmon is taken as the first energy at which ε₁ rises through zero with an ε₂ under 2, or under 5 if that zero is sharp."], "structure": {"cell": {"a": 3.838, "b": 3.929, "c": 3.955}, "sites": [["Ta", "1a", 0, 0, 0], ["Rh", "1d", 0.5, 0, 0.5], ["Ir", "1f", 0.5, 0.5, 0], ["Pt", "1g", 0, 0.5, 0.5]], "relaxed_in": "r²SCAN", "starting_structure": "a calculated one from the Alexandria database"}, "values": {"unscreened_plasma_energy_of_free_electrons_eV": 4.76, "least_unscreened_plasma_energy_over_polarisations_eV": 4.54, "polarisation_of_plasmon_and_onset": "none, as they are those of the mean ε", "lowest_plasmon_eV": null, "interband_onset_eV": null, "reflectance_percent": {"450 nm": 60, "550 nm": 61, "633 nm": 55, "650 nm": 54}, "permittivity_at_633_nm": {"ε1": 28, "ε2": 28}, "dip_in_reflectance": {"wavelength_nm": 740, "reflectance_percent": 50}, "interband_ε2": {"0.5 eV": 8.6, "0.75 eV": 23, "1 eV": 40, "1.25 eV": 34, "1.5 eV": 24, "2 eV": 31, "3 eV": 35, "5 eV": 11}, "colour_CIELAB": {"L*": 82, "a*": -3, "b*": 0, "C*": 3}, "sunlight_absorbed_by_an_opaque_piece_percent": 42, "daylight_through_a_10_nm_film_percent": 10, "width_of_hyperbolic_range_eV": 0.0, "absorption_of_a_small_sphere_in_water_um2_per_um3": {"400 to 700 nm": 6.0, "700 to 1350 nm": 3.5}, "mean_interband_ε2_from_800_to_2500_nm": 28}, "ground_state": {"method": "r²SCAN", "program": "dft", "energy_above_hull_meV_per_atom": 26, "magnetic_order": "none"}, "notes_on_the_results": {"notes": ["The free electrons' plasma energy is 4.76 eV (4.5 along a, 4.8 along b and 5.0 along c). The mean ε₁ first rises through zero at 0.63 eV, but with an ε₂ of 23 that is too damped to count as a plasmon. The mean ε has no plasmon up to 24 eV.", "Up to 8 eV, the mean ε₂ of the transitions between bands has local peaks of 41 at 1.0 eV and 42 at 2.2 eV. It is already over 1 at 0.3 eV, the lowest energy that is looked at, so no onset is given.", "At 633 nm, depending on the polarisation, it reflects 57% along a, 58% along b and 51% along c, a contrast of 6 points by the unrounded values.", "Between 0.5 and 5 eV, a small sphere of it in water absorbs with its most prominent peak at 1.53 eV, where its cross-section for each volume is 4.8 μm² per μm³ and ε is 6.4 + 24i for the polarisation that absorbs most. By 5 eV that cross-section has risen further, to 40. The sphere's plasmon needs ε₁ near −3.5 and a small ε₂.", "From 2.88 eV to 3.36 eV, ε₁ is negative for one polarisation and positive for another. But to count as hyperbolic it has to be larger in size than ε₂ in both, and no such range is 0.05 eV wide. Within that stretch it comes nearest at 3.29 eV, where ε is −4.6 + 37i along a, −2.6 + 33i along b and 4.5 + 37i along c."]}, "run_times": {"this_property": ["r²SCAN single point with independent-particle optics (4 atoms, 972 k-points, 72 bands, k·p interpolation between the k-points): 75 s on 4 vCPUs (AMD EPYC)."]}}